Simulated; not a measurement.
{"formula": "ZnSiN2", "space_group": "Pna2_1", "property": "point defect", "of": {"defect": "N on Si's site"}, "method": {"name": "r²SCAN supercell at one k-point, searched from several starting structures in PBEsol, corrected for its size, and set against HSE06's band edges, with the energies of the states that are stable or nearly so from a larger supercell of 160 atoms", "program": "VASP 6.6.1, with our DFT code for the band edges and the permittivity, and pydefect 0.10.1 for the correction", "known_error": "This sort of defect wasn't checked systematically, but donors' levels deeper than 0.1 eV were 0.4 eV from measured ones on average, and anion vacancies' 0.6 eV; formation energies were 0.5 eV off for Schottky and Frenkel pairs, nearly all in halides, and a like calculation of neutral oxygen vacancies was 0.8 eV off; those tests had no larger supercell."}, "notes": ["Charges from +1 to −3 were calculated, in a supercell of 64 atoms whose images lie 9.6 Å apart. There, at one mean-value k-point, away from Γ, VASP relaxed 31 defect structures with PBEsol, and then, with r²SCAN, the best at each charge that the defect held. A relaxation stops, often at its first step in the second functional, once it is predicted to gain under 4 meV more in the first or 8 meV in the second, and that gain is counted. One that runs out of steps may have up to 50 meV left. The size correction (after Kumagai and Oba) uses a static permittivity of 9.0 to 9.8 by axis.", "N₂ is taken as no richer than at 1000 K and 1 bar, and all else is at 0 K.", "The remaining notes are on the crystal's structure and ground state.", "The gap in r²SCAN is typically 20 to 30% too narrow, by our tests."], "caution": "Some of these results are doubtful; see the notes after them.", "values": {"host_band_gap_eV": 4.85, "stable_charges": null, "transition_levels": [{"charges": "+1/0", "above_valence_band_eV": 2.16, "below_conduction_band_eV": 2.69}, {"charges": "0/-1", "above_valence_band_eV": 3.24, "below_conduction_band_eV": 1.61}, {"charges": "-1/-2", "above_valence_band_eV": 3.9, "below_conduction_band_eV": 0.95}, {"charges": "-2/-3", "above_valence_band_eV": 4.65, "below_conduction_band_eV": 0.21}], "formation_energy_with_fermi_level_at_valence_band_top_eV": {"+1": 6.8, "0": 8.97, "-1": 12.21, "-2": 16.11, "-3": 20.76}, "formation_energy_with_fermi_level_in_mid_gap_eV": 8.97, "growth_for_these_energies": {"favours_the_defect": "most", "chemical_potentials_from_elements_at_0_K_eV": {"N": -1.03, "Si": -1.81}, "in_equilibrium_with": ["N₂ gas at 1000 K and 1 bar", "elemental Zn"]}, "opposite_growth": {"chemical_potentials_from_elements_at_0_K_eV": {"N": -1.31, "Si": -1.25}, "in_equilibrium_with": ["elemental Zn", "solid Si₃N₄ from the Materials Project"], "adds_to_formation_energy_eV": 0.84}, "unpaired_electrons": {"+1": 0, "0": 1, "-1": 0, "-2": 1, "-3": 0}, "capture_of_a_carrier": {"charge_before": 1, "captures": "electron", "zero_phonon_line_eV": 2.69, "relaxation_energy_eV": 2.35, "mean_phonon_energy_meV": 46, "huang_rhys_factor": 51.0, "classical_barrier_to_nonradiative_capture_eV": 0.01, "emission_peak_if_radiative_eV": null, "emission_width_at_300_K_eV": null}}, "structure": {"cell": {"a": 5.235, "b": 6.254, "c": 5.022}, "sites": [["Zn", "4a", 0.0836, 0.1245, 0], ["Si", "4a", 0.0727, 0.6251, 0.001], ["N", "4a", 0.0555, 0.5988, 0.3469], ["N", "4a", 0.1077, 0.1519, 0.4055]], "relaxed_in": "r²SCAN", "starting_structure": "a calculated one from the Materials Project"}, "ground_state": {"method": "r²SCAN", "program": "our DFT code", "energy_above_hull_meV_per_atom": 0, "magnetic_order": "none"}, "notes_on_the_results": {"notes": ["Aligned by the mean electrostatic potential, HSE06's valence-band top lies 0.70 eV below r²SCAN's, and its conduction-band bottom 0.24 eV above r²SCAN's, whose gap is 3.91 eV with the supercell's settings. Unless it is said below, a deep level stays put while those edges move, so its depth changes by that edge's shift.", "With r²SCAN, VASP also relaxed the states that are stable or nearly so in a larger supercell, of 160 atoms whose images lie 12.5 Å apart, and corrected them likewise. That changed their energies by −0.07 eV at +1, −0.03 eV at 0, 0.00 eV at −1, −0.06 eV at −2 and −0.18 eV at −3. The results include those changes, while the structures, the relaxation that follows a capture and any other state's energy are the first cell's. Counting from the valence-band top, the first cell alone gave (+1/0) at 2.12 eV; (0/−1) at 3.22 eV; (−1/−2) at 3.96 eV; (−2/−3) at 4.77 eV. A still larger cell might move (−2/−3) by up to as much again, either way.", "At a charge of +1, it has 4 N at 1.49 to 1.54 Å, where Si had 4 N at 1.75 Å. At a charge of 0, with one unpaired electron and 76% of the atoms' spin on two N, it has 3 N at 1.46 Å, where Si had 4 N at 1.75 Å (of which 1 N is now 2.30 Å away), and lies 0.3 Å off the site. At a charge of −1, it has 3 N at 1.48 to 1.53 Å, where Si had 4 N at 1.75 Å (of which 1 N is now 2.90 Å away), and lies 0.9 Å off the site. At a charge of −2, with one unpaired electron and 62% of the atoms' spin on one N, it has 2 N at 1.44 Å, where Si had 4 N at 1.75 Å (of which 2 N are now 2.33 to 2.99 Å away), and lies 1.1 Å off the site. At a charge of −3, it has 2 N at 1.50 Å, where Si had 4 N at 1.75 Å (of which 2 N are now 2.57 to 2.91 Å away), and lies 1.0 Å off the site, and one N atom has moved 0.7 Å away from the defect's site.", "At a charge of +1 the defect can capture an electron from the conduction-band bottom, which frees 2.69 eV. The atoms then move, by 3.1 amu^½ Å in mass-weighted distance, and give 2.35 eV to phonons, so the emission peaks at 0.34 eV. Of that relaxation, 0.21 eV is the correction for the cell's size, mostly for the ions' polarisation beyond it. The motion and its forces are only those within the cell. By the forces that set off that motion, the phonons' mean energy is 46 meV, and so the Huang–Rhys factor is 51. That makes the band 0.78 eV wide at half its height in the cold, and 0.92 eV at 300 K. The two states' parabolas cross 0.01 eV up, which is the classical barrier to capture without light. Any error in HSE06's gap passes into these energies. Stiff modes rule the phonons' mean energy, so the Huang–Rhys factor is a lower bound. By these energies so much of what the capture frees goes to phonons that it would hardly give light, so its peak and width are only for information. In our tests in GaN, this method's emission peaks were 0.15 to 0.9 eV too low.", "That near the conduction-band bottom, and at so high a charge, (−2/−3) may not lie in the gap at all, given the error of the correction for the cell's size.", "A separate search, for the crystal's doping limits, found this defect lower in the first supercell, with a formation energy at the valence-band top of 5.76 eV at a charge of +2. So which charges are stable isn't settled, nor is any level or energy that this undercuts.", "These numbers aren't settled, and are only for information. The charges that came out stable are +1, 0, −1, −2 and −3.", "The size correction reaches 2.5 eV in the first supercell, so the energy at a charge of −3 is less sure. The level (−2/−3) lies inside r²SCAN's own conduction band, and would leave the gap if it moved with that edge to HSE06's. Only the nearest neighbours are listed, so longer bonds may be left out. HSE06 often makes so wide a gap too narrow, by a few tenths of an eV or, in the widest, by over 2 eV, so levels may lie further from one edge or both than is given, and one just inside the true gap may be missed. The edges' error also passes into the formation energies of charged states, and of those with a shallow or localised carrier."]}, "run_times": {"this_property": ["Our DFT code, r²SCAN single point (16 atoms, 72 k-points): 8 s on 4 vCPUs (Intel Xeon 6975P-C).", "Our DFT code, HSE06 single point with band energies (16 atoms, 36 k-points, bands at 8 k-points): 66 s on 16 vCPUs (AMD EPYC).", "Our DFT code, r²SCAN single point with band energies (16 atoms, 108 k-points, bands at 4 k-points): 10 s on 4 vCPUs (AMD EPYC).", "Our DFT code, r²SCAN DFPT Γ-point phonons, permittivity and Born charges with their ground state (16 atoms, 72 k-points, further k-points of its own for the field's response): 4 s on one H100 GPU.", "pydefect, finite-size charge corrections, 36 runs: 2 to 3 s each on 4 vCPUs, summing to 77 s.", "Its runs, timed or not, include those on the perfect crystal, and any on an element, but not those behind its hull of competing phases."]}}